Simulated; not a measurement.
{"formula": "SrCaV(PO4)2", "space_group": "P-1", "property": "refractive index and optical absorption", "method": {"name": "r²SCAN+U by independent particles, moved to HSE06's gap, without excitons, local fields, phonons or spin–orbit coupling", "program": "dft", "known_error": "We have no test on magnets, and in our tests on 54 other crystals with direct gaps over 1.2 eV, it missed the refractive index measured below the gap by 3% on average."}, "notes": ["In a magnet one shift for all transitions is crude, and those within an ion's own shell, which colour many such crystals, are missing.", "The onsets share the error of HSE06's gap. In our tests on seven magnetic oxides of Ti or V, HSE06's gap was 0.9 to 2.2 eV wider than the measured one.", "The remaining notes are on the crystal's structure and ground state.", "In our tests on oxides, the gap in r²SCAN with a U missed measured ones by 0.5 eV on average, and was about as often too wide as too narrow.", "r²SCAN+U can choose the wrong magnetic order, or give one to a crystal that really has none."], "caution": "Some of these results are doubtful; see the notes after them.", "structure": {"cell": {"a": 5.669, "b": 6.832, "c": 9.48, "alpha": 109.39, "beta": 101.53, "gamma": 97.84}, "sites": [["Sr", "2i", 0.2256, 0.1981, 0.4365], ["Ca", "2i", 0.5218, 0.4288, 0.1664], ["V", "2i", 0.1438, 0.8541, 0.0612], ["P", "2i", 0.1236, 0.5856, 0.2795], ["P", "2i", 0.3457, 0.032, 0.7976], ["O", "2i", 0.0965, 0.4178, 0.1162], ["O", "2i", 0.1004, 0.4602, 0.6597], ["O", "2i", 0.1386, 0.965, 0.8693], ["O", "2i", 0.1563, 0.8061, 0.2689], ["O", "2i", 0.2384, 0.0165, 0.6341], ["O", "2i", 0.361, 0.5649, 0.3821], ["O", "2i", 0.4605, 0.1094, 0.1998], ["O", "2i", 0.4975, 0.2597, 0.9088]], "relaxed_in": "r²SCAN+U (U = 1 eV on V)", "starting_structure": "a calculated one from the Materials Project"}, "values": {"refractive_index_at_long_wavelengths": 1.69, "electronic_permittivity": 2.87, "refractive_index_at_589_nm": 1.71, "refractive_index_at_589_nm_by_polarisation": {"at 11° from b": 1.7, "at 23° from c": 1.72, "at 29° from a": 1.72}, "birefringence_at_long_wavelengths": 0.021, "birefringence_at_589_nm": 0.023, "abbe_number": 60, "onset_of_direct_absorption_at_1_per_μm_eV": 5.09, "onset_above_band_gap_eV": 1.13, "onset_of_direct_absorption_at_10_per_μm_eV": 7.89, "direct_absorption_at_589_nm_per_μm": 0, "efficiency_of_an_ideal_solar_cell_0.5_μm_thick_by_direct_absorption_percent": 0.0}, "ground_state": {"method": "r²SCAN+U", "program": "dft", "energy_above_hull_meV_per_atom": 29, "magnetic_order": "antiferromagnetic"}, "notes_on_the_results": {"notes": ["Every transition is moved up by 0.97 eV, which makes the least direct gap 3.96 eV, as in HSE06. That is also its band gap, to within 0.02 eV.", "The transition across r²SCAN+U's least direct gap is forbidden or nearly so: its Kane energy 2|p|²/m is under 0.01 eV. No transition at that point up to 3.0 eV higher has a mean Kane energy of 1 eV.", "Direct absorption that is under 1 per μm, but can still matter in a thick piece, begins at the least direct gap of 3.96 eV.", "Some polarisation reaches 1 per μm at 4.62 eV, but from 4.65 to 5.00 eV none does, and only at 5.37 eV do they all. The first polarisation lies at 21° from a and the last at 18° from c, 52° apart. In between, the strongest absorption falls back to 0.10 per μm, at 4.75 eV.", "Up to 11 eV, the mean ε₂, smoothed, has a peak of 0.35 at 5.7 eV.", "A weaker band lies below the main absorption, and the onset at 1 per μm may be either's."]}, "run_times": {"this_property": ["HSE06 single point with band energies (52 atoms, 12 k-points, bands at 6 k-points, spin-polarised): 2.0 min on 32 vCPUs (AMD EPYC).", "r²SCAN+U single point with independent-particle optics, 2 runs (52 atoms, 72 k-points, spin-polarised): 4.9 min (1 k-point for the optics, 139 empty bands) and 62 min (206 empty bands) on 16 vCPUs (AMD EPYC).", "Together these used 19 vCPU-hours."]}}